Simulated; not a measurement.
{"fragment": "SiO", "formula": "SiO", "face": "RhAl(110)", "about": "Part of a survey of atoms and small clusters of C, B, Si and P, some with N or O, which a precursor or co-reactant might leave in the thermal atomic layer deposition of RhAl on itself. The slab was cut from the crystal at rev-vdW-DF2's lattice (a = 2.990 Å), and is 6.4 Å thick, with its lowest 50% of atoms held and Al and Rh outermost. In rev-vdW-DF2 it had the lowest surface energy of 8 endings of 5 low-index faces that aren't polar, each in its smallest cell, at chemical potentials midway between those of the film's equilibria with its two neighbouring solids. In rev-vdW-DF2's tests of this slab with Cl, CO and an adatom, a finer k-mesh than the energies' moved an energy of adsorption by up to 0.04 eV (2.3%), a wider cell (where the site was the same) by 0.009 eV (0.5%), and more held layers by 0.06 eV (3.7%), where the percentages are of those energies' mean size.", "method": "Plane-wave PAW DFT. rev-vdW-DF2 made the structures and vibrations, from starts that learned potentials proposed, and r²SCAN+rVV10, optB88-vdW and RPBE are single points on those structures. optB88-vdW is close kin to rev-vdW-DF2, so their agreement shows little, and RPBE has no dispersion, so it binds large fragments too weakly. A star marks what is adsorbed. Each fragment is alone in its cell on a clean face, where a film that grows is crowded and rough. Energies are electronic, with no zero-point energy unless they say so. The slab is Al32Rh32, with its lowest 32 atoms held, in a cell of 1.01 nm² by 22.5 Å, with a dipole correction. Its k-mesh is 2×2 shifted for structures and 3×3 for energies, which are extrapolated from a Gaussian smearing of 0.2 eV. Each energy had a search for lower electronic states. rev-vdW-DF2's also tested for a magnet, and the other methods have spin only where it found one. Free molecules and solids were relaxed in rev-vdW-DF2 too, in cells and meshes of their own, and each method has one cutoff for them and the slab. Atoms count as bonded within 1.22 times the sum of their covalent radii plus 0.1 Å, and hollows of different stacking aren't told apart. Wavenumbers are with the slab held still, so by the reduced mass the stretch of a bond to one of its atoms is too low, by up to about half where that atom is much the lighter.", "search": "The learned potential PET-MAD relaxed 40 starts, which were made by docking it at random sites. It then tried 16 changes to the lowest. Another learned potential relaxed 48 more starts. DFT relaxed 2 of the proposed structures.", "known_errors": ["Against 9 binding energies of H, O and small molecules on Ru, Rh and Ir, derived from measurements, the mean absolute error was 0.33 eV (29% of the mean size) in rev-vdW-DF2, 0.49 (43%) in r²SCAN+rVV10, 0.33 (29%) in optB88-vdW and 0.29 (25%) in RPBE. In rev-vdW-DF2, all of them were too strong. RPBE's error is mostly that of NH₃ and two alkanes, which it binds too weakly or not at all. In rev-vdW-DF2, 7 differences between them of over 0.2 eV (0.61 on average) were 25% off, and 100% had the right sign. So rev-vdW-DF2 missed our pass mark (0.2 eV and 25%, with differences under 50% off and 85% right in sign). Trends between faces are barely tested. No measured case had a halogen, a precursor or a large ligand, or was on Mo or a compound.", "No measured case had B, Si, P, a bare cluster or a C–C scission, and the error in an energy of formation grows with each atom.", "A random 75 early fragments were searched again, about three times as hard and from another seed. In rev-vdW-DF2 that found a state over 0.1 eV lower (3% of a mean formation energy) in 6 of them, by at most 0.8 eV. The larger ones among them had had about 50 to 65 starts on PET-MAD, where later ones have 112."], "adsorption_energy_eV": {"reaction": "SiO(g) → SiO*", "rev-vdW-DF2": -2.79, "r²SCAN+rVV10": -3.18, "optB88-vdW": -2.73, "RPBE": -2.18, "range": "1.00 eV, 37% of their mean size (0.45 eV without RPBE)", "signs": "agree"}, "formation_energy_eV": {"reaction": "H2O(g) + SiH4(g) → SiO* + 3 H2(g)", "rev-vdW-DF2": -1.48, "r²SCAN+rVV10": -1.42, "optB88-vdW": -1.51, "RPBE": -0.82, "range": "0.69 eV, 53% of their mean size (0.09 eV without RPBE)", "signs": "agree"}, "desorption": {"about": "Whole, by detailed balance with an ideal gas, assuming that every collision sticks with no barrier, on 15 sites a nm². It may react sooner. The adsorbate's atoms vibrate harmonically on a rigid slab, with imaginary modes and those under 50 cm⁻¹ raised to that, which understates the entropy of what is loosely bound.", "°C": [200, 300, 400], "rev-vdW-DF2_zero_point_change_on_adsorbing_eV": 0.06, "free_energy_of_adsorption_at_10_Pa_eV": {"rev-vdW-DF2": [-1.53, -1.28, -1.03], "r²SCAN+rVV10": [-1.93, -1.68, -1.43], "optB88-vdW": [-1.48, -1.23, -0.98], "RPBE": [-0.93, -0.68, -0.43]}, "log10_rate_constant_per_s": {"rev-vdW-DF2": [-12.3, -7.2, -3.7], "r²SCAN+rVV10": [-16.4, -10.7, -6.7], "optB88-vdW": [-11.7, -6.8, -3.3], "RPBE": [-5.8, -1.9, 0.8], "range": [10.6, 8.8, 7.5], "range_without_RPBE": [4.7, 3.9, 3.4]}}, "in_rev-vdW-DF2": {"bonded": "O to 1 Al; Si to 2 Al and 2 Rh", "bonds_to_the_slab_Å": {"O1–Al(s)": [1.84], "Si2–Rh(s)": [2.33, 2.33], "Si2–Al(s)": [2.55, 2.95]}, "own_bonds_Å": {"O1–Si2": 1.62}, "bader_charge_e": -0.29, "bader_charges_e": {"O1": -1.6, "Si2": 1.31}, "work_function_eV": {"clean": 5.05, "with_it": 5.15}, "d_band_centre_of_the_bonded_atoms_when_clean_eV": -1.61, "largest_move_of_a_slab_atom_Å": 0.45, "wavenumbers_cm-1": "156 189 200 292 418 871", "poses_and_their_eV_above_it_on_the_structures_mesh": [["O to 1 Al; Si to 2 Al and 2 Rh", 0.0], ["Si to 2 Al and 2 Rh", 0.33]], "structure_Å": "O1 0.00 0.00 2.08; Si2 -1.28 0.90 1.66; Al(s) 0.51 -0.36 0.36; Al(s) -3.24 2.29 -0.06; Rh(s) -0.62 2.26 -0.12; Rh(s) -2.34 -0.17 -0.12"}, "run_times": ["a search for a fragment's poses with the learned potential PET-MAD (66 atoms): 82 s on 16 vCPUs (AMD EPYC).", "relaxations with a learned potential, and not DFT (66 atoms): 5 s on one shared H100.", "rev-vdW-DF2 relaxation of a slab, 3 runs (64 to 66 atoms): 21 to 42 s each on 16 vCPUs (AMD EPYC).", "rev-vdW-DF2 single point on a slab, with a search for lower electronic states, 3 runs (64 to 66 atoms): 12 to 139 s each on 16 vCPUs (AMD EPYC).", "r²SCAN+rVV10 single point on a slab, with a search for lower electronic states, 2 runs (64 to 66 atoms): 55 to 156 s each on 16 vCPUs (AMD EPYC, Intel Xeon).", "optB88-vdW single point on a slab, with a search for lower electronic states, 2 runs (64 to 66 atoms): 19 to 39 s each on 16 vCPUs (AMD EPYC, Intel Xeon).", "RPBE single point on a slab, with a search for lower electronic states, 2 runs (64 to 66 atoms): 16 to 24 s each on 16 vCPUs (AMD EPYC).", "rev-vdW-DF2 force constants of an adsorbate by finite differences in the DFT code (66 atoms): 119 s on 16 vCPUs (AMD EPYC)."]}